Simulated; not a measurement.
{"formula": "Sc6P2Te3S", "space_group": "C2/m", "property": "relaxed structure and formation energy", "method": {"name": "r²SCAN", "program": "dft", "known_error": "On compounds other than oxides and halides in our tests, it missed measured formation enthalpies by 0.06 eV per atom and volumes by 1.6% on average. Its competing phases and elements may have used any of our builds. Put on one zero, their energies agreed within 0.13 meV per atom in nine of ten, but about one magnetic run in fifty ended in another state."}, "notes": ["A learned potential took the relaxation's first steps, and DFT finished it. No distortion of lower symmetry was looked for, except any that an order of spins or orbitals brings, so the crystal may be unstable against one.", "The values with spin–orbit coupling rest on a further run, with no atom moved. All the others leave it out.", "The hull is built from a list of measured and predicted phases of these elements, in the same method. Most of those were relaxed by a learned potential and then loosely by DFT, which in a few left the potential's cell as it was.", "In our tests the cohesive energies of 22 transition metals missed by 0.4 eV per atom on average, and a compound carries its elements' errors in proportion.", "The states at the Fermi level are averaged over about 0.1 eV.", "A label such as Sc1 counts that element's sites, in the structure's order.", "The formation energy is relative to hcp Sc (ferromagnetic in r²SCAN, unlike the real metal; the moments lower that metal by about 40 meV per Sc atom), black P (measured enthalpies usually start from red P or else from white P, which lies higher), trigonal Te and orthorhombic S₈.", "Our list of phases has no other structure of this formula, so none was compared."], "structure": {"cell": {"a": 17.365, "b": 3.895, "c": 8, "beta": 105.56}, "sites": [["Sc", "4i", 0.1585, 0, 0.6118], ["Sc", "4i", 0.177, 0, 0.0583], ["Sc", "4i", 0.4882, 0, 0.2732], ["P", "4i", 0.3334, 0, 0.1671], ["Te", "2a", 0, 0, 0], ["Te", "4i", 0.3346, 0, 0.6656], ["S", "2c", 0, 0, 0.5]], "relaxed_in": "r²SCAN", "before_relaxation": {"source": "a calculated one from the Alexandria database", "space_group": "C2/m", "cell": {"a": 17.402, "b": 3.89, "c": 8.015, "beta": 105.8}, "sites": [["Sc", "4i", 0.158, 0, 0.6112], ["Sc", "4i", 0.1769, 0, 0.0576], ["Sc", "4i", 0.4883, 0, 0.2744], ["P", "4i", 0.3334, 0, 0.1673], ["Te", "2a", 0, 0, 0], ["Te", "4i", 0.3345, 0, 0.6661], ["S", "2c", 0, 0, 0.5]]}}, "values": {"formation_energy_eV_per_atom": -1.626, "energy_above_hull_meV_per_atom": 37, "cohesive_energy_eV_per_atom": 5.02, "band_gap_eV": 0.0, "states_at_fermi_level_per_eV_per_atom": 0.48, "unenhanced_sommerfeld_coefficient_mJ_per_K2_per_mol_of_atoms": 1.12, "density_g_per_cm3": 4.76, "volume_Å3_per_atom": 21.72, "magnetic_order": "none", "formation_energy_with_spin_orbit_eV_per_atom": -1.622, "band_gap_with_spin_orbit_eV": 0.0, "states_at_fermi_level_with_spin_orbit_per_eV_per_atom": 0.48, "dimensions_of_bonding": 3, "is_polar": false, "nearest_neighbours_Å": {"Sc–P": 2.59, "Sc–S": 2.63, "Sc–Te": 2.97}, "neighbours": {"Sc1": "2 P at 2.61 Å, 1 S at 2.66 Å, 3 Te (1 at 2.97 and 2 at 2.98 Å) and 3 Sc (1 at 3.50 and 2 at 3.52 Å) [ScP₂STe₃ octahedron, angles 82 to 97°]", "Sc2": "3 P (1 at 2.62 and 2 at 2.63 Å), 3 Te (1 at 2.98 and 2 at 2.99 Å) and 3 Sc (1 at 3.50 and 2 at 3.52 Å) [ScP₃Te₃ octahedron, angles 81 to 96°]", "Sc3": "1 P at 2.59 Å, 2 S at 2.63 Å, 3 Te (2 at 2.97 and 1 at 2.98 Å) and 3 Sc (2 at 3.52 and 1 at 3.54 Å) [ScPS₂Te₃ octahedron, angles 81 to 96°]", "P": "6 Sc at 2.59 to 2.63 Å", "Te1 and Te2": "6 Sc at 2.97 to 2.99 Å", "S": "6 Sc (4 at 2.63 and 2 at 2.66 Å)"}, "lowest_mixture_of_other_formulas": [{"formula": "Sc2PTe", "space_group": "P6_3/mmc", "share_of_atoms": 0.667, "formation_energy_eV_per_atom": -1.615, "structure_is_by_analogy": true}, {"formula": "Sc2TeS", "space_group": "P6_3/mmc", "share_of_atoms": 0.333, "formation_energy_eV_per_atom": -1.759, "structure_is_by_analogy": true}], "energy_above_that_mixture_meV_per_atom": 37}, "notes_on_the_results": {"notes": ["Through its 2 P, 3 Te and 1 S, Sc1 shares edges with 12 Sc, and corners with 6 Sc (Sc–P/S/Te–Sc 178 to 180°). Through its 3 P and 3 Te, Sc2 shares edges with 12 Sc, and corners with 6 Sc (Sc–P/Te–Sc 178 to 180°). Through its 1 P, 3 Te and 2 S, Sc3 shares edges with 12 Sc, and corners with 6 Sc (Sc–P/S/Te–Sc 179 to 180°).", "No lower state came from starting with parallel spins. The first, coarse run had moments, which died in the relaxation."]}, "run_times": {"relaxation_and_ground_state": ["The learned potential PET-MAD, first guess at the structure, which DFT may not use (12 atoms): 12 s on 4 vCPUs (AMD EPYC).", "r²SCAN single point, 2 runs (12 atoms): 15 s (135 k-points, light settings) and 18 s (36 k-points, spin-polarised) on 4 vCPUs (AMD EPYC).", "r²SCAN single point, 3 runs (12 atoms): from 8 s (135 k-points, spin-polarised, light settings) to 14 s (405 k-points) on 16 vCPUs (AMD EPYC), summing to 33 s.", "r²SCAN relaxation, 2 runs (12 atoms, 160 k-points, spin-polarised, 5 steps): 25 s each on 16 vCPUs (AMD EPYC).", "r²SCAN single point with band energies (12 atoms, 200 k-points, bands at 239 k-points): 19 s on 16 vCPUs (AMD EPYC).", "r²SCAN single point with density of states (12 atoms, 80 k-points, 640-point k-mesh for the density of states): 13 s on 16 vCPUs (AMD EPYC).", "r²SCAN+SOC single point with density of states (12 atoms, 80 k-points, 640-point k-mesh for the density of states): 47 s on 16 vCPUs (AMD EPYC).", "Together these used 46 vCPU-minutes."]}}